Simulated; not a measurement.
{"formula": "Sr2ZnGa7", "space_group": "P-4m2", "property": "relaxed structure and formation energy", "method": {"name": "r²SCAN", "program": "dft", "known_error": "On alloys and other crystals with few anions or none in our tests, it missed measured formation enthalpies by 0.05 eV per atom and volumes by 1.5% on average. Its competing phases and elements may have used any of our builds. Put on one zero, their energies agreed within 0.13 meV per atom in nine of ten, but about one magnetic run in fifty ended in another state."}, "notes": ["A learned potential took the relaxation's first steps, and DFT finished it. No distortion of lower symmetry was looked for, except any that an order of spins or orbitals brings, so the crystal may be unstable against one.", "The hull is built from a list of measured and predicted phases of these elements, in the same method. Most of those were relaxed by a learned potential and then loosely by DFT, which in a few left the potential's cell as it was.", "The states at the Fermi level are averaged over about 0.1 eV.", "A label such as Ga1 counts that element's sites, in the structure's order.", "The formation energy is relative to fcc Sr (ferromagnetic in r²SCAN, unlike the real metal; the moments lower that metal by about 8 meV per Sr atom), hcp Zn and α-Ga.", "Our list of phases has no other structure of this formula, so none was compared."], "values": {"formation_energy_eV_per_atom": -0.468, "energy_above_hull_meV_per_atom": 0, "cohesive_energy_eV_per_atom": 2.96, "band_gap_eV": 0.0, "states_at_fermi_level_per_eV_per_atom": 0.26, "unenhanced_sommerfeld_coefficient_mJ_per_K2_per_mol_of_atoms": 0.61, "density_g_per_cm3": 5.86, "volume_Å3_per_atom": 20.64, "magnetic_order": "none", "dimensions_of_bonding": 3, "is_polar": false, "nearest_neighbours_Å": {"Ga–Ga": 2.53, "Zn–Ga": 2.61, "Sr–Ga": 3.34}, "neighbours": {"Sr": "14 Ga (8 at 3.34, 2 at 3.46 and 4 at 3.49 Å) and 2 Zn at 3.46 Å", "Zn": "8 Ga (4 at 2.61 and 4 at 3.09 Å) and 4 Sr at 3.46 Å [distorted cuboctahedron]", "Ga1": "4 Ga at 2.61 Å, 4 Zn at 3.09 Å and 4 Sr at 3.46 Å [distorted cuboctahedron]", "Ga2 and Ga3": "8 Ga (4 at 2.63 and 4 at 3.09 Å) and 4 Sr at 3.49 Å [distorted cuboctahedron]", "Ga4": "5 Ga (1 at 2.53 and 4 at 2.63 Å) and 4 Sr at 3.34 Å", "Ga5": "3 Ga (1 at 2.53 and 2 at 2.61 Å), 2 Zn at 2.61 Å and 4 Sr at 3.34 Å"}, "lowest_mixture_of_other_formulas": [{"formula": "SrGa4", "space_group": "I4/mmm", "share_of_atoms": 0.75, "formation_energy_eV_per_atom": -0.479, "structure_is_from": "the Materials Project"}, {"formula": "SrZn2Ga2", "space_group": "I4/mmm", "share_of_atoms": 0.25, "formation_energy_eV_per_atom": -0.419, "structure_is_by_analogy": true}], "energy_above_that_mixture_meV_per_atom": -4}, "structure": {"cell": {"a": 4.372, "c": 10.798}, "sites": [["Sr", "2g", 0, 0.5, 0.2483], ["Zn", "1a", 0, 0, 0], ["Ga", "1b", 0.5, 0.5, 0], ["Ga", "1c", 0.5, 0.5, 0.5], ["Ga", "1d", 0, 0, 0.5], ["Ga", "2g", 0, 0.5, 0.6347], ["Ga", "2g", 0, 0.5, 0.8685]], "relaxed_in": "r²SCAN", "before_relaxation": {"source": "a calculated one from the Alexandria database", "space_group": "P-4m2", "cell": {"a": 4.443, "c": 10.875}, "sites": [["Sr", "2g", 0, 0.5, 0.2465], ["Zn", "1a", 0, 0, 0], ["Ga", "1b", 0.5, 0.5, 0], ["Ga", "1c", 0.5, 0.5, 0.5], ["Ga", "1d", 0, 0, 0.5], ["Ga", "2g", 0, 0.5, 0.6354], ["Ga", "2g", 0, 0.5, 0.8701]]}}, "notes_on_the_results": {"notes": ["The relaxed crystal is itself among the listed phases, one from Alexandria.", "No moments survive from a start with parallel spins."]}, "run_times": {"relaxation_and_ground_state": ["The learned potential PET-MAD, first guess at the structure, which DFT may not use (10 atoms): 10 s on 4 vCPUs (Intel Xeon).", "r²SCAN single point, 4 runs (10 atoms): from 13 s (192 k-points, light settings) to 24 s (192 k-points, spin-polarised, light settings) on 4 vCPUs (AMD EPYC), summing to 72 s.", "r²SCAN relaxation, 2 runs (10 atoms, 5 steps): 10 s (196 k-points) and 14 s (432 k-points) on 16 vCPUs (AMD EPYC).", "r²SCAN single point with band energies (10 atoms, 256 k-points, bands at 121 k-points): 14 s on 16 vCPUs (AMD EPYC).", "Together these used 16 vCPU-minutes."]}}